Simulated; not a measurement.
{"series": "Selective deposition: a molecule's loss from a layer of Hhfac [hexafluoroacetylacetone (enol)] on each surface, by H₂O [water]", "what_changes": "the surface", "about": "These values are gathered from the members' own records, and the series may have further members that aren't given here. A pair of members is compared in the methods that have both. The methods disagree on it if two put it in opposite orders, each by more than any stated margin, and it's otherwise too close to tell if one is within that margin. Signs are counted likewise. A percentage is null where the mean size is within the margin. Agreement between methods doesn't show that they're right.", "quantities": [{"quantity": "the energy of the fastest reaction's top, from the reactants, in eV", "methods_and_checks": ["Each member is the first loss from one small, full layer, of a molecule from its better-held half (or of the nearest pairs, for a disulfide). A molecule's going back as it came is left out of the losses by heat. Which sorts were searched depends on what lies near those molecules, such as a proton of the face's, so a difference between members may be their packings' doing. A lower path, or another reaction altogether, may exist. Plane-wave PAW DFT on slabs in the DFT code. Learned potentials proposed the structures, r²SCAN+rVV10 converged them, and any other method is a single point on those. Energies have no zero-point terms. The fastest of the searched reactions is taken for each member, by transition-state theory at 250 °C and 10 Pa, so its sort can change along the series. No rate can exceed the gas's collisions with a site. A star marks what is bound to the surface, and an amorphous face is one small patch, whose sites may not be typical. A product can fall back until its by-product leaves, or until a further step uses it up, which is assumed to take a second. An H atom that splits off an arriving molecule on a metal is assumed not to return. This method's transition states missed our check against measurements: r²SCAN+rVV10 put 18 of 19, mostly of small molecules on silicon and metals, lower against the gas than experiments do, and was off by 0.38 eV on average (76% of their mean size, or 3.7 decades in a rate at 250 °C), and rev-vdW-DF2 by 0.30 eV (59%). A second check judged r²SCAN+rVV10's mean errors by pass marks that we fixed beforehand. Its measurements are mostly of small molecules, and its desorptions mostly of weakly bound ones, near 200 K. The 55 free-energy barriers to desorption from metals were 22% off, mostly too high, which passes, but is no better than guessing one value for all (rev-vdW-DF2 was 30% off, mostly too low, and misses). Without Au and Ag r²SCAN+rVV10's error is 32%, which would miss. The 31 on bare oxides and graphite were 18% off, which passes (rev-vdW-DF2 was 29% off, and misses). The 20 prefactors of desorption were 1.5 decades off, mostly too high, which only just passes, but is no better than guessing one value for all. The 16 free-energy barriers to a first reaction on metals were 26% off, mostly too low, which misses (rev-vdW-DF2 was 26% off, mostly too low, and misses). The 14 free-energy barriers to a layer's decomposition on metals were 51% off, mostly too high, which misses, and is no better than guessing one value for all (rev-vdW-DF2 was 50% off, and misses). The worst was four times too high, in a perfect layer that left its fragments no free site, and 3 more layers gave no value. The 10 chances that a precursor reacts at a collision were 4.2 decades off, too high in 8, which misses, and is no better than guessing one value for all (rev-vdW-DF2 was 4.0 decades off, too high in 8, and misses). About half of those references are our estimates from the dose that saturates a face, whereas the calculation is for its best site. The 12 chances that H₂ or CH₄ reacts at a collision with a metal were 1.6 decades off, too high in 12, which passes (rev-vdW-DF2 was 1.0 decades off, too high in 10, and passes). The 43 full layers' densities were 27% off, which misses. On metals the outcome was right for 42 of 43 molecules that react on heating, and 18 of 27 that leave whole, which misses. Another 5 of its slowest cases hadn't ended. No rate was checked for a precursor of Mo, Ru or Hf, on a native oxide, or for any precursor on a layer. These are calculated steps on ideal slabs, and no forecast of whether or where a film grows, even where the methods agree. A rule that we built on such steps called 22 of 50 published cases of selective deposition rightly (44%), where always saying “no selectivity” gets 25."], "members": [{"member": "amorphous Si₃N₄ with 4.3 NH₂ and 4.3 NH per nm²", "note": "C₅HF₆O₂* + H₂O → Hhfac + OH*.", "r²SCAN+rVV10": 0.75, "rev-vdW-DF2": 0.77, "optB88-vdW": 0.78, "HSE06-D3(BJ)": 0.89, "ωB97M-V": 0.97}, {"member": "bare Cu(111)", "note": "C₅HF₆O₂* + H₂O → Hhfac + OH*. In r²SCAN+rVV10 its products lie 0.66 eV above that top, which can matter more to its rate. Its cell is the wider one. The face has rearranged under the bound molecule, in that 2 of its Cu–O bonds parted. The binding includes that, and no barrier to it was searched for. ", "r²SCAN+rVV10": 0.13, "rev-vdW-DF2": 0.49, "optB88-vdW": 0.54}, {"member": "bare Ru(0001)", "note": "C₅HF₆O₂* + H₂O → Hhfac + OH*. In r²SCAN+rVV10 its products lie 1.78 eV above that top, which can matter more to its rate. Its cell is the wider one. The face has rearranged under the bound molecule, in that 1 of its Ru–O and 1 of its Ru–C bonds parted. The binding includes that, and no barrier to it was searched for. The layer is crowded, in that its weakest molecule gains 0.7 eV less than a lone one in r²SCAN+rVV10. Any one molecule's loss can relieve that, so a fast loss may only thin the layer. ", "r²SCAN+rVV10": -0.19, "rev-vdW-DF2": 0.02, "optB88-vdW": -0.02}, {"member": "bare W(110)", "note": "C₅HF₆O₂* + H₂O → Hhfac + OH*. In r²SCAN+rVV10 its products lie 3.52 eV above that top, which can matter more to its rate. Its cell is the wider one. ", "r²SCAN+rVV10": -0.49, "rev-vdW-DF2": -0.4, "optB88-vdW": -0.39}], "agreement": {"margin": 0.03, "all methods": {"on_each_member's_sign": {"agree": 3, "disagree": 0, "too_close_to_tell": 1}, "on_each_pair's_order": {"agree": 6, "disagree": 0}}, "rev-vdW-DF2 against r²SCAN+rVV10": {"on_each_member's_sign": {"agree": 3, "disagree": 0, "too_close_to_tell": 1}, "on_each_pair's_order": {"agree": 6, "disagree": 0}, "mean_difference": 0.17, "mean_absolute_difference_as_percent_of_the_mean_size": 43.6, "mean_absolute_difference_in_changes_between_members_as_percent_of_their_mean_size": 28.2}, "optB88-vdW against r²SCAN+rVV10": {"on_each_member's_sign": {"agree": 3, "disagree": 0, "too_close_to_tell": 1}, "on_each_pair's_order": {"agree": 6, "disagree": 0}, "mean_difference": 0.178, "mean_absolute_difference_as_percent_of_the_mean_size": 45.5, "mean_absolute_difference_in_changes_between_members_as_percent_of_their_mean_size": 30.0}}}, {"quantity": "the fastest reaction's barrier from the bound molecule, in eV", "methods_and_checks": ["Each member is the first loss from one small, full layer, of a molecule from its better-held half (or of the nearest pairs, for a disulfide). A molecule's going back as it came is left out of the losses by heat. Which sorts were searched depends on what lies near those molecules, such as a proton of the face's, so a difference between members may be their packings' doing. A lower path, or another reaction altogether, may exist. Plane-wave PAW DFT on slabs in the DFT code. Learned potentials proposed the structures, r²SCAN+rVV10 converged them, and any other method is a single point on those. Energies have no zero-point terms. The fastest of the searched reactions is taken for each member, by transition-state theory at 250 °C and 10 Pa, so its sort can change along the series. No rate can exceed the gas's collisions with a site. A star marks what is bound to the surface, and an amorphous face is one small patch, whose sites may not be typical. A product can fall back until its by-product leaves, or until a further step uses it up, which is assumed to take a second. An H atom that splits off an arriving molecule on a metal is assumed not to return. This method's transition states missed our check against measurements: r²SCAN+rVV10 put 18 of 19, mostly of small molecules on silicon and metals, lower against the gas than experiments do, and was off by 0.38 eV on average (76% of their mean size, or 3.7 decades in a rate at 250 °C), and rev-vdW-DF2 by 0.30 eV (59%). A second check judged r²SCAN+rVV10's mean errors by pass marks that we fixed beforehand. Its measurements are mostly of small molecules, and its desorptions mostly of weakly bound ones, near 200 K. The 55 free-energy barriers to desorption from metals were 22% off, mostly too high, which passes, but is no better than guessing one value for all (rev-vdW-DF2 was 30% off, mostly too low, and misses). Without Au and Ag r²SCAN+rVV10's error is 32%, which would miss. The 31 on bare oxides and graphite were 18% off, which passes (rev-vdW-DF2 was 29% off, and misses). The 20 prefactors of desorption were 1.5 decades off, mostly too high, which only just passes, but is no better than guessing one value for all. The 16 free-energy barriers to a first reaction on metals were 26% off, mostly too low, which misses (rev-vdW-DF2 was 26% off, mostly too low, and misses). The 14 free-energy barriers to a layer's decomposition on metals were 51% off, mostly too high, which misses, and is no better than guessing one value for all (rev-vdW-DF2 was 50% off, and misses). The worst was four times too high, in a perfect layer that left its fragments no free site, and 3 more layers gave no value. The 10 chances that a precursor reacts at a collision were 4.2 decades off, too high in 8, which misses, and is no better than guessing one value for all (rev-vdW-DF2 was 4.0 decades off, too high in 8, and misses). About half of those references are our estimates from the dose that saturates a face, whereas the calculation is for its best site. The 12 chances that H₂ or CH₄ reacts at a collision with a metal were 1.6 decades off, too high in 12, which passes (rev-vdW-DF2 was 1.0 decades off, too high in 10, and passes). The 43 full layers' densities were 27% off, which misses. On metals the outcome was right for 42 of 43 molecules that react on heating, and 18 of 27 that leave whole, which misses. Another 5 of its slowest cases hadn't ended. No rate was checked for a precursor of Mo, Ru or Hf, on a native oxide, or for any precursor on a layer. These are calculated steps on ideal slabs, and no forecast of whether or where a film grows, even where the methods agree. A rule that we built on such steps called 22 of 50 published cases of selective deposition rightly (44%), where always saying “no selectivity” gets 25."], "members": [{"member": "amorphous Si₃N₄ with 4.3 NH₂ and 4.3 NH per nm²", "note": "C₅HF₆O₂* + H₂O → Hhfac + OH*.", "r²SCAN+rVV10": 1.12, "rev-vdW-DF2": 1.06, "optB88-vdW": 1.12, "HSE06-D3(BJ)": 1.18, "ωB97M-V": 1.29}, {"member": "bare Cu(111)", "note": "C₅HF₆O₂* + H₂O → Hhfac + OH*. In r²SCAN+rVV10 its products lie 0.66 eV above that top, which can matter more to its rate. Its cell is the wider one. The face has rearranged under the bound molecule, in that 2 of its Cu–O bonds parted. The binding includes that, and no barrier to it was searched for. ", "r²SCAN+rVV10": 0.74, "rev-vdW-DF2": 0.98, "optB88-vdW": 1.07}, {"member": "bare Ru(0001)", "note": "C₅HF₆O₂* + H₂O → Hhfac + OH*. In r²SCAN+rVV10 its products lie 1.78 eV above that top, which can matter more to its rate. Its cell is the wider one. The face has rearranged under the bound molecule, in that 1 of its Ru–O and 1 of its Ru–C bonds parted. The binding includes that, and no barrier to it was searched for. The layer is crowded, in that its weakest molecule gains 0.7 eV less than a lone one in r²SCAN+rVV10. Any one molecule's loss can relieve that, so a fast loss may only thin the layer. ", "r²SCAN+rVV10": 0.59, "rev-vdW-DF2": 0.72, "optB88-vdW": 0.76}, {"member": "bare W(110)", "note": "C₅HF₆O₂* + H₂O → Hhfac + OH*. In r²SCAN+rVV10 its products lie 3.52 eV above that top, which can matter more to its rate. Its cell is the wider one. ", "r²SCAN+rVV10": 0.64, "rev-vdW-DF2": 0.6, "optB88-vdW": 0.64}], "agreement": {"margin": 0.03, "all methods": {"on_each_member's_sign": {"agree": 4, "disagree": 0}, "on_each_pair's_order": {"agree": 5, "disagree": 1}}, "rev-vdW-DF2 against r²SCAN+rVV10": {"on_each_member's_sign": {"agree": 4, "disagree": 0}, "on_each_pair's_order": {"agree": 5, "disagree": 1}, "mean_difference": 0.0675, "mean_absolute_difference_as_percent_of_the_mean_size": 15.2, "mean_absolute_difference_in_changes_between_members_as_percent_of_their_mean_size": 63.3}, "optB88-vdW against r²SCAN+rVV10": {"on_each_member's_sign": {"agree": 4, "disagree": 0}, "on_each_pair's_order": {"agree": 5, "disagree": 1}, "mean_difference": 0.125, "mean_absolute_difference_as_percent_of_the_mean_size": 16.2, "mean_absolute_difference_in_changes_between_members_as_percent_of_their_mean_size": 68.6}}}, {"quantity": "the fastest reaction's effective free-energy barrier G at 250 °C and 10 Pa, in eV, such that its rate for a site is (kT/h) exp(−G/kT)", "methods_and_checks": ["Each member is the first loss from one small, full layer, of a molecule from its better-held half (or of the nearest pairs, for a disulfide). A molecule's going back as it came is left out of the losses by heat. Which sorts were searched depends on what lies near those molecules, such as a proton of the face's, so a difference between members may be their packings' doing. A lower path, or another reaction altogether, may exist. Plane-wave PAW DFT on slabs in the DFT code. Learned potentials proposed the structures, r²SCAN+rVV10 converged them, and any other method is a single point on those. Energies have no zero-point terms. The fastest of the searched reactions is taken for each member, by transition-state theory at 250 °C and 10 Pa, so its sort can change along the series. No rate can exceed the gas's collisions with a site. A star marks what is bound to the surface, and an amorphous face is one small patch, whose sites may not be typical. A product can fall back until its by-product leaves, or until a further step uses it up, which is assumed to take a second. An H atom that splits off an arriving molecule on a metal is assumed not to return. This method's transition states missed our check against measurements: r²SCAN+rVV10 put 18 of 19, mostly of small molecules on silicon and metals, lower against the gas than experiments do, and was off by 0.38 eV on average (76% of their mean size, or 3.7 decades in a rate at 250 °C), and rev-vdW-DF2 by 0.30 eV (59%). A second check judged r²SCAN+rVV10's mean errors by pass marks that we fixed beforehand. Its measurements are mostly of small molecules, and its desorptions mostly of weakly bound ones, near 200 K. The 55 free-energy barriers to desorption from metals were 22% off, mostly too high, which passes, but is no better than guessing one value for all (rev-vdW-DF2 was 30% off, mostly too low, and misses). Without Au and Ag r²SCAN+rVV10's error is 32%, which would miss. The 31 on bare oxides and graphite were 18% off, which passes (rev-vdW-DF2 was 29% off, and misses). The 20 prefactors of desorption were 1.5 decades off, mostly too high, which only just passes, but is no better than guessing one value for all. The 16 free-energy barriers to a first reaction on metals were 26% off, mostly too low, which misses (rev-vdW-DF2 was 26% off, mostly too low, and misses). The 14 free-energy barriers to a layer's decomposition on metals were 51% off, mostly too high, which misses, and is no better than guessing one value for all (rev-vdW-DF2 was 50% off, and misses). The worst was four times too high, in a perfect layer that left its fragments no free site, and 3 more layers gave no value. The 10 chances that a precursor reacts at a collision were 4.2 decades off, too high in 8, which misses, and is no better than guessing one value for all (rev-vdW-DF2 was 4.0 decades off, too high in 8, and misses). About half of those references are our estimates from the dose that saturates a face, whereas the calculation is for its best site. The 12 chances that H₂ or CH₄ reacts at a collision with a metal were 1.6 decades off, too high in 12, which passes (rev-vdW-DF2 was 1.0 decades off, too high in 10, and passes). The 43 full layers' densities were 27% off, which misses. On metals the outcome was right for 42 of 43 molecules that react on heating, and 18 of 27 that leave whole, which misses. Another 5 of its slowest cases hadn't ended. No rate was checked for a precursor of Mo, Ru or Hf, on a native oxide, or for any precursor on a layer. These are calculated steps on ideal slabs, and no forecast of whether or where a film grows, even where the methods agree. A rule that we built on such steps called 22 of 50 published cases of selective deposition rightly (44%), where always saying “no selectivity” gets 25."], "members": [{"member": "amorphous Si₃N₄ with 4.3 NH₂ and 4.3 NH per nm²", "note": "C₅HF₆O₂* + H₂O → Hhfac + OH*. In r²SCAN+rVV10 that rate is 10^-8.1 s⁻¹.", "r²SCAN+rVV10": 2.19, "rev-vdW-DF2": 2.2, "optB88-vdW": 2.22, "HSE06-D3(BJ)": 2.33, "ωB97M-V": 2.4}, {"member": "bare Cu(111)", "note": "C₅HF₆O₂* + H₂O → Hhfac + OH*. In r²SCAN+rVV10 its products lie 0.66 eV above that top, which can matter more to its rate. In r²SCAN+rVV10 that rate is 10^-1.6 s⁻¹. Its cell is the wider one. The face has rearranged under the bound molecule, in that 2 of its Cu–O bonds parted. The binding includes that, and no barrier to it was searched for. ", "r²SCAN+rVV10": 1.52, "rev-vdW-DF2": 1.9, "optB88-vdW": 1.94}, {"member": "bare Ru(0001)", "note": "C₅HF₆O₂* + H₂O → Hhfac + OH*. In r²SCAN+rVV10 its products lie 1.78 eV above that top, which can matter more to its rate. In r²SCAN+rVV10 that rate is 10^-7.0 s⁻¹. Its cell is the wider one. The face has rearranged under the bound molecule, in that 1 of its Ru–O and 1 of its Ru–C bonds parted. The binding includes that, and no barrier to it was searched for. The layer is crowded, in that its weakest molecule gains 0.7 eV less than a lone one in r²SCAN+rVV10. Any one molecule's loss can relieve that, so a fast loss may only thin the layer. ", "r²SCAN+rVV10": 2.08, "rev-vdW-DF2": 1.47, "optB88-vdW": 1.63}, {"member": "bare W(110)", "note": "C₅HF₆O₂* + H₂O → Hhfac + OH*. In r²SCAN+rVV10 its products lie 3.52 eV above that top, which can matter more to its rate. In r²SCAN+rVV10 that rate is 10^-21.5 s⁻¹. Its cell is the wider one. ", "r²SCAN+rVV10": 3.59, "rev-vdW-DF2": 3.12, "optB88-vdW": 3.22}], "agreement": {"margin": 0.05, "all methods": {"on_each_member's_sign": {"agree": 4, "disagree": 0}, "on_each_pair's_order": {"agree": 5, "disagree": 1}}, "rev-vdW-DF2 against r²SCAN+rVV10": {"on_each_member's_sign": {"agree": 4, "disagree": 0}, "on_each_pair's_order": {"agree": 5, "disagree": 1}, "mean_difference": -0.172, "mean_absolute_difference_as_percent_of_the_mean_size": 15.7, "mean_absolute_difference_in_changes_between_members_as_percent_of_their_mean_size": 54.6}, "optB88-vdW against r²SCAN+rVV10": {"on_each_member's_sign": {"agree": 4, "disagree": 0}, "on_each_pair's_order": {"agree": 5, "disagree": 1}, "mean_difference": -0.0925, "mean_absolute_difference_as_percent_of_the_mean_size": 13.5, "mean_absolute_difference_in_changes_between_members_as_percent_of_their_mean_size": 47.6}}}]}